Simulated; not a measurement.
{"formula": "PrAlO3", "space_group": "R-3c", "property": "the electronic and static permittivities, Born charges and optical vibrations at Γ", "method": {"name": "the dielectric response, starting from the crystal as relaxed in LDA", "program": "our DFT code", "run_in": "LDA", "as_run": ["Our DFT code calculated the response to a field and the vibrations at Γ by perturbation theory in LDA, for the relaxed crystal."], "by_quantity": ["birefringence: LDA, of the electrons alone, at long wavelengths; in size", "refractive index: LDA, of the electrons alone, at long wavelengths"], "in_general": "Perturbation theory gives the electronic permittivity and, except in most magnets, the Born charges. Where it can't take the ground state's functional, another stands in. Harmonic vibrations give the ions' part. Against measurements, r²SCAN's electronic permittivity was typically 5% off (HSE06's 2%), at worst 31% high or 66% low, and the top frequency 3%. Across 120 crystals, r²SCAN's static permittivity was typically 4% off below 20, and 21% above. Our DFT code gives the electrons' response and force constants. A repeat uses VASP. Our own scripts take slopes where runs give only forces or Berry phases, impose symmetry and sum rules, find the modes, and apply Gonze and Lee's formulas.", "caveats": ["Our PAW files hold the 4f electrons of Pr in the core, as those of a trivalent ion, so its 4f moments and levels are left out unless a method treats that shell by name."]}, "notes": ["Our DFT code calculated the response to a field and the vibrations at Γ by perturbation theory in LDA, for the relaxed crystal."], "structure": {"cell": {"a": 5.294, "c": 12.827}, "sites": [["Pr", "6a", 0, 0, 0.25], ["Al", "6b", 0, 0, 0], ["O", "18e", 0.4579, 0, 0.25]], "relaxed_in": "LDA", "starting_structure": "a calculated one from the Materials Project"}, "values": {"electronic_permittivity": 4.65, "static_permittivity": 22.8, "refractive_index": 2.157, "birefringence": 0.022, "lowest_optical_vibration_at_Γ_in_cm⁻¹": 54, "highest_vibration_at_Γ_without_the_longitudinal_shift_in_cm⁻¹": 776, "highest_vibration_at_Γ_with_the_longitudinal_shift_in_cm⁻¹": 776}, "notes_on_the_results": {"notes": ["Electronic permittivity ε∞, with the ions held: 4.68 in the plane of a and b and 4.59 along c, with a mean of 4.65. Well below the gap and above the vibrations, the mean gives a refractive index of 2.157, and the birefringence is 0.022, with the lower index for a field along c.", "Born charges in e, as means over directions: Pr +4.29, Al +2.94, O −2.41.", "Static permittivity, with the ions free and the cell held: 20.3 in the plane of a and b and 27.8 along c, with a mean of 22.8. Of the 18.2 that the ions add to the mean, 7.11 comes from the vibration at 206 cm⁻¹ (kinetic energy 52% O, 32% Pr and 16% Al), 6.38 from that at 167 cm⁻¹ (54% O, 34% Pr and 13% Al) and 3.00 from that at 436 cm⁻¹ (58% Al and 42% O). The polar vibrations' mean frequency, weighted by what each adds and taken over inverse squares, is 208 cm⁻¹.", "Optical vibrations at Γ, without the longitudinal shift, run from 54 to 776 cm⁻¹, and number 27. The lowest one's kinetic energy is 90% O and 10% Pr, and the highest one's 100% O. With the field that a long polar wave brings, the polar vibrations reach 757 cm⁻¹ at most, so the highest frequency is still the 776 of one that isn't polar."]}, "run_times": {"this_calculation": ["Our DFT code, LDA DFPT Γ-point phonons, permittivity and Born charges with their ground state (10 atoms, 108 k-points, 144-point k-mesh for the field's response in a reduced basis): 83 s on 4 vCPUs (AMD EPYC)."]}}